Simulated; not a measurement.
{"formula": "KNa(O2)3", "space_group": "P-1", "property": "refractive index and optical absorption", "method": {"name": "r²SCAN by independent particles, moved to HSE06's gap, without excitons, local fields, phonons or spin–orbit coupling", "program": "dft", "known_error": "We have no test on magnets, and in our tests on 54 other crystals with direct gaps over 1.2 eV, it missed the refractive index measured below the gap by 3% on average."}, "notes": ["The onsets share the error of HSE06's gap. We have no test on such magnets, and in our tests on 44 magnetic insulators of 3d metals HSE06 missed the measured gap by 0.7 eV on average.", "The remaining notes are on the crystal's structure and ground state.", "Where the moments lie on non-metals, the gap in r²SCAN can be far narrower than a hybrid functional's.", "r²SCAN can choose the wrong magnetic order, or give one to a crystal that really has none."], "caution": "Some of these results are doubtful; see the notes after them.", "values": {"refractive_index_at_long_wavelengths": 2.19, "electronic_permittivity": 4.8, "refractive_index_at_589_nm": 1.48, "refractive_index_at_589_nm_by_polarisation": {"at 8° from c": 0.45, "at 54° from b": 1.06, "at 36° from b": 2.93}, "birefringence_at_long_wavelengths": 0.326, "birefringence_at_589_nm": 2.48, "abbe_number": null, "onset_of_direct_absorption_at_1_per_μm_eV": 1.42, "onset_above_band_gap_eV": 0.04, "onset_of_direct_absorption_at_10_per_μm_eV": 1.42, "direct_absorption_at_589_nm_per_μm": 14, "efficiency_of_an_ideal_solar_cell_0.5_μm_thick_by_direct_absorption_percent": 31.7}, "structure": {"cell": {"a": 4.288, "b": 4.648, "c": 6.133, "alpha": 86.48, "beta": 84.87, "gamma": 71.22}, "sites": [["K", "1a", 0, 0, 0], ["Na", "1h", 0.5, 0.5, 0.5], ["O", "2i", 0.1572, 0.1803, 0.592], ["O", "2i", 0.1774, 0.1824, 0.3838], ["O", "2i", 0.446, 0.4525, 0.9162]], "relaxed_in": "r²SCAN", "starting_structure": "a calculated one from the Alexandria database"}, "ground_state": {"method": "r²SCAN", "program": "dft", "energy_above_hull_meV_per_atom": 19, "magnetic_order": "antiferromagnetic"}, "notes_on_the_results": {"notes": ["Every transition is moved up by 1.21 eV, which makes the least direct gap 1.42 eV, as in HSE06. The band gap in HSE06 is 1.38 eV, and without phonons nothing is absorbed between the two.", "The transition across r²SCAN's least direct gap is weak: its Kane energy 2|p|²/m is 0.10 eV, as a mean over polarisations. No transition at that point up to 3.0 eV higher has a mean Kane energy of 1 eV. But absorption is strong just above that gap, so the transition across the least direct gap doesn't describe the edge.", "Some polarisation reaches 1 per μm at 1.42 eV, and at 1.82 eV all of them do, a spread of 0.39 eV. The first polarisation lies at 53° from b and the last at 37° from b, 88° apart.", "Up to 8 eV, the mean ε₂, smoothed by 0.1 eV, has 5 peaks, of which the lowest in energy and the most prominent are 8.7 at 1.5 eV, 9.6 at 2.6 eV, 2.4 at 7.1 eV and 4.3 at 7.7 eV.", "Light of 589 nm lies above the direct gap, so the index there is the real part of a complex one, which we haven't tested and which can change fast with the wavelength. The mean index rises by 1.2735 from 656 to 486 nm, for an Abbe number of 0.4, which doesn't count, since the crystal absorbs at or near those wavelengths.", "The mean indices, the absorption, its onsets and the efficiency are from n and k averaged over the three principal polarisations, whose permittivities are the eigenvalues of the complex tensor. The electronic permittivity is the mean of those eigenvalues in the static limit, and so needn't be the mean index squared. At 589 nm the three polarisations have indices of 0.46, 1.06 and 2.92, and coefficients 4πk/λ of 34, 2.4 and 7.0 per μm. The principal polarisations aren't all linear here, so their indices differ from those of linear ones, which give the birefringence. The onsets that are given for single polarisations are for linear ones, which needn't be these. Where the polarisations differ much, a real film or powder can be far from their mean, depending on its grains' size and orientation. For the first polarisation, ε₁ is negative, and a flat face would reflect 60% of the light, so the coefficient says how fast light dies away inside the crystal, and not how much of a beam is absorbed. Strong transitions at lower photon energies push at least one polarisation's ε₁ near or below zero there. Local fields and those transitions' lifetimes would move and weaken that resonance, so the values at this wavelength are only rough.", "Sunlight (AM1.5G) offers 33.7 mA/cm² above the band gap of 1.38 eV, of which a film 500 nm thick on a mirror, with no reflection at its front, absorbs 31.8. With only the radiative loss of a perfect absorber with that gap, a film's efficiency would be 31.7%. That is as uncertain as the absorption near the edge.", "At photon energies where a polarisation has a negative ε₁ and an ε₂ under 0.05, it reflects light and hardly absorbs it, so its k counts as zero in the absorption, the onsets and the efficiency.", "The shift exceeds the gap that it corrects, so the strength of the absorption near the edge is uncertain. Where that absorption is strong, the index is uncertain too, even at long wavelengths. In a magnet one shift for all transitions is crude, and those within an ion's own shell, which colour many such crystals, are missing. Local fields, which are strong in a molecule or a molecular ion, would lower the index most along its bonds, and can halve the birefringence.", "The remaining notes are on the crystal's structure and ground state.", "Started from a learned potential's guess instead, DFT relaxes the crystal into another form, with space group P-1 and 14.22 Å³ per atom, which is 18 meV per atom lower.", "Another structure of this formula, one from Alexandria in space group P-1 too, with much the same sites, lies 18 meV per atom below the crystal."]}, "run_times": {"this_property": ["HSE06 single point with band energies (16 atoms, 36 k-points, bands at 9 k-points, spin-polarised): 50 s on 16 vCPUs (Intel Xeon).", "r²SCAN single point with independent-particle optics (16 atoms, 384 k-points, 104 bands, k·p interpolation between the k-points, spin-polarised): 42 s on 16 vCPUs (AMD EPYC).", "r²SCAN single point with independent-particle optics (16 atoms, 384 k-points, 1 k-point for the optics, 19 empty bands, spin-polarised): 30 s on 16 vCPUs (AMD EPYC).", "Together these used 33 vCPU-minutes."]}}